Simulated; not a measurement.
{"formula": "SiO2", "space_group": "P3_221", "property": "point defect", "of": {"defect": "Si vacancy"}, "method": {"name": "r²SCAN supercell at one k-point, searched from several starting structures in PBEsol, corrected for its size, and set against HSE06's band edges", "program": "VASP 6.6.1, with our DFT code for the band edges and the permittivity, and pydefect 0.10.1 for the correction", "known_error": "This sort of defect wasn't checked systematically, but donors' levels deeper than 0.1 eV were 0.4 eV from measured ones on average, and anion vacancies' 0.6 eV; formation energies were 0.5 eV off for Schottky and Frenkel pairs, nearly all in halides, and a like calculation of neutral oxygen vacancies was 0.8 eV off."}, "notes": ["Charges from +2 to −4 were calculated, in a supercell of 72 atoms whose images lie 9.8 Å apart. There, at one mean-value k-point, away from Γ, VASP relaxed 50 defect structures with PBEsol, and then, with r²SCAN, the best at each charge that the defect held. A relaxation stops, often at its first step in the second functional, once it is predicted to gain under 4 meV more in the first or 8 meV in the second, and that gain is counted. One that runs out of steps may have up to 50 meV left. The size correction (after Kumagai and Oba) uses a static permittivity of 4.4 to 4.6 by axis.", "Each charge's spin was chosen at a k-point that splits degenerate levels, and in PBEsol unless another came close there, so a higher one may be the true one. Only the nearest neighbours are listed, so longer bonds may be left out.", "The remaining notes are on the crystal's structure and ground state.", "The gap in r²SCAN is typically 20 to 30% too narrow, by our tests."], "caution": "Some of these results are doubtful; see the notes after them.", "structure": {"cell": {"a": 4.923, "c": 5.418}, "sites": [["Si", "3a", 0.4693, 0, "2/3"], ["O", "6c", 0.1448, 0.7315, 0.5483]], "relaxed_in": "r²SCAN", "starting_structure": "a measured one from the Crystallography Open Database"}, "values": {"stable_charges": null, "transition_levels": null, "formation_energy_with_fermi_level_at_valence_band_top_eV": null, "formation_energy_with_fermi_level_in_mid_gap_eV": null}, "ground_state": {"method": "r²SCAN", "program": "our DFT code", "energy_above_hull_meV_per_atom": 0, "magnetic_order": "none"}, "notes_on_the_results": {"notes": ["The band edges are HSE06's, by our DFT code, 7.8 eV apart. Aligned by the mean electrostatic potential, HSE06's valence-band top lies 0.88 eV below r²SCAN's, and its conduction-band bottom 0.30 eV above r²SCAN's, whose gap is 6.60 eV with the supercell's settings. Unless it is said below, a deep level stays put while those edges move, so its depth changes by that edge's shift.", "The defect's levels aren't settled, since at a charge of 0, −2 and −4 the whole cell rearranged. Started from the same rearrangement, the perfect supercell gains nothing that matters in PBEsol, so the rearrangement is the defect's own, and reaches too far for this cell.", "The study goes on without counting those runs of the defect, so none of the numbers below is settled. That leaves no calculated state at a charge of −4, though one there may be stable. It may lie far lower, so any formation energy below may be far too high, and any charge beyond those that were calculated is a guess. As the Fermi level rises through the gap, the defect's charge goes from +2 to +1, then 0, then −1, then −2, then −3. (+2/+1) lies 0.65 eV above the valence-band top and 7.13 eV below the conduction-band bottom. (+1/0) lies 2.26 eV above the valence-band top and 5.52 eV below the conduction-band bottom. (0/−1) lies 3.82 eV above the valence-band top and 3.95 eV below the conduction-band bottom. (−1/−2) lies 4.74 eV above the valence-band top and 3.04 eV below the conduction-band bottom. (−2/−3) lies 5.33 eV above the valence-band top and 2.45 eV below the conduction-band bottom.", "At a charge of −3, with one unpaired electron and 91% of the atoms' spin on four O, its 4 nearest O (at first 1.61 Å away) move about 0.35 Å outwards. At a charge of −2, with two unpaired electrons and 92% of the atoms' spin on four O, its 4 nearest O (at first 1.61 Å away) move about 0.15 Å outwards. At a charge of −1, with one unpaired electron and 94% of the atoms' spin on two O, its 4 nearest O (at first 1.61 Å away) move by up to 0.2 Å outwards and 0.4 Å inwards, and two O have formed a bond of 1.47 Å. At a charge of 0, its 4 nearest O (at first 1.61 Å away) move by up to 0.2 Å outwards and 0.4 Å inwards, and 4 atoms have between them formed 2 O–O bonds of 1.47 Å. At a charge of +1, with one unpaired electron and 66% of the atoms' spin on one O, one O atom nearby moves 1.8 Å, into the empty site, and then has 2 O at 1.42 to 1.45 Å.", "Formation energy, not settled: 8.49 eV with the Fermi level in mid-gap (5.64 eV at the valence-band top and −0.89 eV at the conduction-band bottom), under the conditions of growth that favour the defect most, with a chemical potential, counted from the element at 0 K, of −6.86 eV for Si, in equilibrium with O₂ gas at 1000 K and 1 bar. Under the conditions that favour it least, it costs 6.86 eV more. Where the energy is below zero, the defect would form until it had moved the Fermi level.", "At a charge of 0 the defect can capture an electron from the conduction-band bottom, which frees 3.95 eV. Its luminescence isn't settled, since the run at a charge of −1 with the atoms held didn't finish.", "At a charge of +2, +1, 0, −1, −2 and −4 at least one starting structure didn't settle, or rearranged the whole cell, and is left out. At a charge of −2 or above, the vacancy's holes can bond the anions around it in many ways. So further starting structures brought those anions together, or moved one towards the empty site. The most promising new structures, if any, were also relaxed in r²SCAN, and count where it finds them clearly lower. A still lower one isn't ruled out.", "These further numbers aren't settled. States at a charge of 0, −2 and −4 aren't counted, since the whole cell rearranged. If they are counted, then by r²SCAN's own states, at +2, +1, 0, −1, −2, −3 and −4, (+1/0) lies 1.77 eV above the valence-band top, (0/−2) lies 3.70 eV above the valence-band top and (−2/−4) lies 2.43 eV below the conduction-band bottom. The formation energy in mid-gap is then 7.67 eV, under the conditions of growth that favour the defect most."]}, "run_times": {"this_property": ["Our DFT code, r²SCAN single point (9 atoms, 5×5×5 k-mesh): 3 s on 4 vCPUs (AMD EPYC).", "Our DFT code, HSE06 single point with band energies (9 atoms, 4×4×4 k-mesh, bands at 3 k-points): 11 s on 16 vCPUs (AMD EPYC).", "Our DFT code, r²SCAN single point with band energies (9 atoms, 180 k-points, bands at 4 k-points): 4 s on 4 vCPUs (AMD EPYC).", "Our DFT code, r²SCAN DFPT Γ-point phonons, permittivity and Born charges with their ground state (9 atoms, 5×5×5 k-mesh, further k-points of its own for the field's response): 11 s on 16 vCPUs (AMD EPYC).", "pydefect, finite-size charge corrections, 48 runs: 2 to 4 s each on 4 vCPUs, summing to 1.9 min.", "Its runs, timed or not, include those on the perfect crystal, and any on an element, but not those behind its hull of competing phases."]}}